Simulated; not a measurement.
{"material": "amorphous Y₀.₈Al₀.₂O₁.₅ on Si₃Ge", "family": "amorphous insulators on silicon, germanium and other cubic channels", "design": {"channel": "Si3Ge", "host": "Y", "guest": "Al", "share": 0.2, "nitrogen": 0}, "what": "one periodic stack of amorphous Y₀.₈Al₀.₂O₁.₅ and Si₃Ge(001), with two interfaces", "formula": "Al9Y37Ge24O85Si64", "method": "A stack is periodic, with two abrupt interfaces on Si₃Ge(001), and has no native oxide, interlayer, hydrogen or fixed charge. The insulator has just enough extra anions to take the electrons of the faces' cut bonds. The channel is an unstrained, ordered cell of eight atoms, and not a random alloy. The insulator was melted and quenched between the faces by the learned potential PET-MAD, with every mass set to 25 u, under restraints that keep the channel whole, its back bonds free of anions, the anions apart and the film unpolarised. Then r²SCAN relaxed it for up to about eight steps at one k-point, with the channel's inner planes held, and lined up the two sides by the potentials at their atoms. The insulator's edges are medians over 6 cells of the glass alone, which PET-MAD quenched and r²SCAN relaxed. They are from PBE0 with 1/ε∞ of exact exchange, in one snapshot of PET-MAD's zero-point and 300 K vibrations. The channel's edges are HSE06's at r²SCAN's lattice, with the valence edge raised as spin–orbit coupling raises r²SCAN's. The code is our DFT code, but for the channel's lattice and spin–orbit shift and the glass's ε∞, which are VASP's.", "check_against_measurements": {"summary": "This method failed its check, against internal photoemission from one group on 12 channels and photoemission from seven groups on silicon. Between channels, a change in the insulator's conduction edge over the channel's valence edge was 0.68 eV off (root mean square), where 0.5 was allowed and predicting no change gives 0.70. A change of insulator was 0.69 eV off for electrons, against 0.64, and 0.87 for holes, against 0.92. Without silica, both were about twice as far off as predicting no change. Against internal photoemission, the conduction edges of insulators other than silica lay 0.5 eV too low on silicon, on average, and 0.5 eV too high on germanium. Barriers for holes were 0.7 eV too high on average, and Al₂O₃'s and HfO₂'s on silicon 0.9 to 2.3 eV too high. Nine of the alloy channels weren't compared, SiGe among them. The channel's gap, which the barrier for electrons subtracts, is unchecked, as are the density, the permittivity and the bonds.", "properties": {}}, "caveats": ["The potential feels no long-range field, and it sets where the ions near the interface end up, and so the interface's dipole. Melting eight pairs again in r²SCAN moved their mean barriers by up to 0.7 eV, and the standard errors leave that out.", "A stack has a gap if r²SCAN gives it over 0.3 eV at its one k-point. The others are averaged in, and the mean is unsound if they are the majority.", "By our own rule, a cell is partly crystallised if its cations' strongest Bragg peak is over half a perfect crystal's. Glassy ones have 0.15 to 0.4 of it, and some lie between.", "The hybrid's gaps of these glasses can miss those of real films by about 2 eV either way. Silica's is 9.9 eV against a measured 8.9 (Afanas'ev and Stesmans, 2000)."], "against_photoemission": "This very pair wasn't compared. In the check's Y₂O₃ on Si, the insulator's conduction edge over the channel's valence edge is 0.13 eV below the median of 2 series of measurements (whose values span 0.4 eV), and the barrier for holes is 0.14 eV below the median of 2 series of measurements (whose values span 0.8 eV). This design may miss by another amount.", "this_stack": {"electron_barrier_ev": 2.219, "hole_barrier_ev": 2.961, "r2scan_gap_at_one_k_point_ev": 1.046}, "mean_of_all_stacks": {"electron_barrier_ev": 2.164, "hole_barrier_ev": 3.016, "percent_with_a_gap": 90.0}, "partly_crystallised": false, "strongest_bragg_peak_of_the_cations": 0.228, "mean_atom_of_the_channel_faces": {"bonds_to_insulator_anions": 2.062, "bonds_to_insulator_cations": 0.0, "bonds_along_the_face": 0.0, "share_with_under_four_bonds": 0.0}, "largest_force_left_ev_angstrom": 0.166, "quench_ps": 13.8, "structure_from_learned_potential": {"lattice_angstrom": [[10.99, 0.0, 0.0], [0.0, 10.99, 0.0], [0.0, 0.0, 31.591]], "sites_fractional": [["Si", 0.0137, 0.0159, 0.4359], ["Si", 0.2239, 0.2179, 0.4389], ["Si", 0.9814, 0.4819, 0.4405], ["Si", 0.2746, 0.7656, 0.4388], ["Si", 0.4663, 0.982, 0.4319], ["Si", 0.7787, 0.2738, 0.4363], ["Si", 0.5302, 0.5119, 0.4439], ["Si", 0.7301, 0.722, 0.4346], ["Ge", 0.122, 0.3706, 0.3966], ["Si", 0.3654, 0.1258, 0.3907], ["Ge", 0.1227, 0.8656, 0.3952], ["Si", 0.3843, 0.6212, 0.3977], ["Ge", 0.6242, 0.3715, 0.3952], ["Si", 0.8823, 0.1316, 0.3914], ["Ge", 0.6186, 0.868, 0.3922], ["Si", 0.8775, 0.62, 0.3934], ["Si", 0.0032, 0.2525, 0.3474], ["Ge", 0.244, 0.9955, 0.3477], ["Si", 0.9972, 0.7473, 0.3494], ["Ge", 0.2532, 0.4995, 0.3518], ["Si", 0.4979, 0.2493, 0.3495], ["Ge", 0.7513, 0.001, 0.3491], ["Si", 0.495, 0.7437, 0.3482], ["Ge", 0.7491, 0.4982, 0.3485], ["Si", 0.1236, 0.1264, 0.3044], ["Si", 0.3764, 0.3736, 0.3044], ["Si", 0.1236, 0.6264, 0.3044], ["Si", 0.3764, 0.8736, 0.3044], ["Si", 0.6236, 0.1264, 0.3044], ["Si", 0.8764, 0.3736, 0.3044], ["Si", 0.6236, 0.6264, 0.3044], ["Si", 0.8764, 0.8736, 0.3044], ["Si", 0.9986, 0.0014, 0.2619], ["Si", 0.2514, 0.2486, 0.2619], ["Si", 0.9986, 0.5014, 0.2619], ["Si", 0.2514, 0.7486, 0.2619], ["Si", 0.4986, 0.0014, 0.2619], ["Si", 0.7514, 0.2486, 0.2619], ["Si", 0.4986, 0.5014, 0.2619], ["Si", 0.7514, 0.7486, 0.2619], ["Ge", 0.1236, 0.3736, 0.2184], ["Si", 0.3764, 0.1264, 0.2184], ["Ge", 0.1236, 0.8736, 0.2184], ["Si", 0.3764, 0.6264, 0.2184], ["Ge", 0.6236, 0.3736, 0.2184], ["Si", 0.8764, 0.1264, 0.2184], ["Ge", 0.6236, 0.8736, 0.2184], ["Si", 0.8764, 0.6264, 0.2184], ["Si", 0.9986, 0.2486, 0.1739], ["Ge", 0.2514, 0.0014, 0.1739], ["Si", 0.9986, 0.7486, 0.1739], ["Ge", 0.2514, 0.5014, 0.1739], ["Si", 0.4986, 0.2486, 0.1739], ["Ge", 0.7514, 0.0014, 0.1739], ["Si", 0.4986, 0.7486, 0.1739], ["Ge", 0.7514, 0.5014, 0.1739], ["Si", 0.1236, 0.1264, 0.1305], ["Si", 0.3764, 0.3736, 0.1305], ["Si", 0.1236, 0.6264, 0.1305], ["Si", 0.3764, 0.8736, 0.1305], ["Si", 0.6236, 0.1264, 0.1305], ["Si", 0.8764, 0.3736, 0.1305], ["Si", 0.6236, 0.6264, 0.1305], ["Si", 0.8764, 0.8736, 0.1305], ["Si", 0.0009, 0.9985, 0.0874], ["Si", 0.2533, 0.2518, 0.0867], ["Si", 0.9918, 0.5097, 0.0882], ["Si", 0.2534, 0.749, 0.0876], ["Si", 0.5008, 0.0029, 0.0845], ["Si", 0.7519, 0.2494, 0.0884], ["Si", 0.497, 0.4989, 0.0865], ["Si", 0.75, 0.7553, 0.087], ["Ge", 0.12, 0.3849, 0.0469], ["Si", 0.3835, 0.1363, 0.0406], ["Ge", 0.1194, 0.8651, 0.0437], ["Si", 0.3788, 0.6295, 0.0421], ["Ge", 0.6262, 0.3703, 0.0442], ["Si", 0.8779, 0.1284, 0.0451], ["Ge", 0.633, 0.8775, 0.0383], ["Si", 0.8831, 0.6474, 0.043], ["Si", 0.0157, 0.2394, 0.0054], ["Ge", 0.233, 0.0201, 0.0016], ["Si", 0.0015, 0.753, 0.9869], ["Ge", 0.225, 0.5229, 0.9982], ["Si", 0.531, 0.2341, 0.9946], ["Ge", 0.7619, 0.0299, 0.9891], ["Si", 0.523, 0.7283, 0.9989], ["Ge", 0.7373, 0.5244, 0.0049], ["O", 0.4283, 0.5524, 0.9101], ["Al", 0.3823, 0.2274, 0.8453], ["Y", 0.1293, 0.0942, 0.5341], ["O", 0.5614, 0.0812, 0.6314], ["O", 0.7828, 0.469, 0.9545], ["O", 0.4915, 0.8334, 0.6375], ["O", 0.5263, 0.0449, 0.474], ["Y", 0.2909, 0.9243, 0.8857], ["O", 0.7842, 0.4748, 0.566], ["O", 0.5269, 0.6886, 0.7906], ["O", 0.9959, 0.9955, 0.692], ["O", 0.795, 0.8735, 0.8683], ["O", 0.6558, 0.0956, 0.8381], ["O", 0.2186, 0.7443, 0.6065], ["O", 0.162, 0.0102, 0.624], ["O", 0.0683, 0.2426, 0.6586], ["Y", 0.61, 0.446, 0.9104], ["Y", 0.3831, 0.5739, 0.751], ["O", 0.8975, 0.7305, 0.7987], ["Al", 0.7656, 0.9837, 0.8296], ["O", 0.507, 0.456, 0.4903], ["Y", 0.9065, 0.3623, 0.6711], ["Y", 0.1067, 0.6506, 0.6771], ["O", 0.1294, 0.7929, 0.872], ["O", 0.7461, 0.2787, 0.6358], ["O", 0.3399, 0.8832, 0.8059], ["O", 0.781, 0.8005, 0.4738], ["Al", 0.1094, 0.0918, 0.6706], ["O", 0.5219, 0.3101, 0.854], ["Y", 0.8917, 0.5777, 0.7491], ["O", 0.4121, 0.0915, 0.8751], ["O", 0.7193, 0.7327, 0.5647], ["O", 0.2568, 0.093, 0.6975], ["O", 0.5194, 0.5252, 0.5969], ["Y", 0.0763, 0.1077, 0.8139], ["Y", 0.3887, 0.2491, 0.7329], ["O", 0.0727, 0.9061, 0.5521], ["O", 0.7619, 0.3172, 0.7261], ["Y", 0.9069, 0.9032, 0.7527], ["O", 0.3256, 0.0789, 0.552], ["O", 0.5988, 0.2338, 0.5557], ["O", 0.8202, 0.021, 0.6208], ["Y", 0.2683, 0.9149, 0.7381], ["O", 0.6224, 0.1227, 0.9778], ["O", 0.0498, 0.5082, 0.8811], ["O", 0.1259, 0.1503, 0.9884], ["Y", 0.6263, 0.4547, 0.7013], ["O", 0.8726, 0.3815, 0.4514], ["O", 0.7609, 0.9607, 0.7051], ["Y", 0.513, 0.0091, 0.7925], ["O", 0.7848, 0.4772, 0.806], ["O", 0.0043, 0.8951, 0.9705], ["O", 0.0527, 0.2907, 0.7861], ["O", 0.1011, 0.928, 0.7786], ["Y", 0.7136, 0.7127, 0.8285], ["O", 0.6364, 0.6194, 0.4565], ["Al", 0.4076, 0.7434, 0.8214], ["O", 0.2774, 0.2504, 0.4847], ["O", 0.9649, 0.2887, 0.9586], ["Y", 0.6544, 0.3095, 0.7932], ["O", 0.4471, 0.7928, 0.8719], ["Y", 0.5399, 0.3213, 0.6123], ["Y", 0.1901, 0.3834, 0.6246], ["Y", 0.163, 0.1968, 0.9172], ["O", 0.2717, 0.0152, 0.9473], ["O", 0.7363, 0.2037, 0.4783], ["O", 0.5094, 0.6271, 0.696], ["Y", 0.8434, 0.6373, 0.6167], ["O", 0.0298, 0.5237, 0.4858], ["O", 0.7967, 0.5441, 0.6824], ["Y", 0.5925, 0.1496, 0.9005], ["O", 0.5204, 0.2994, 0.681], ["O", 0.9847, 0.806, 0.6335], ["O", 0.1232, 0.1089, 0.4548], ["O", 0.7501, 0.7986, 0.6492], ["Y", 0.5957, 0.8174, 0.6996], ["O", 0.6104, 0.6136, 0.9841], ["Y", 0.3637, 0.0676, 0.6224], ["Y", 0.7297, 0.0089, 0.4752], ["Y", 0.4496, 0.1932, 0.5149], ["O", 0.9426, 0.9825, 0.4795], ["O", 0.2597, 0.3068, 0.8688], ["O", 0.8217, 0.0721, 0.9351], ["Y", 0.6327, 0.5607, 0.5403], ["O", 0.3704, 0.8789, 0.4474], ["O", 0.1106, 0.6404, 0.9825], ["Al", 0.1109, 0.8673, 0.6051], ["O", 0.1273, 0.042, 0.8768], ["Al", 0.1159, 0.4141, 0.7575], ["O", 0.058, 0.5319, 0.7917], ["O", 0.5046, 0.2982, 0.9492], ["Al", 0.507, 0.692, 0.9089], ["O", 0.476, 0.7817, 0.9543], ["O", 0.0346, 0.4724, 0.7133], ["O", 0.7476, 0.9875, 0.5407], ["Y", 0.6733, 0.1471, 0.6887], ["O", 0.9835, 0.2266, 0.5534], ["O", 0.9272, 0.7024, 0.9435], ["Y", 0.2577, 0.5042, 0.8812], ["O", 0.2406, 0.72, 0.7276], ["O", 0.1709, 0.4661, 0.5624], ["Al", 0.8706, 0.2197, 0.917], ["Y", 0.9738, 0.4359, 0.5481], ["O", 0.3478, 0.1626, 0.7954], ["O", 0.6445, 0.6336, 0.8877], ["Y", 0.1638, 0.6516, 0.5426], ["Y", 0.9549, 0.4017, 0.835], ["O", 0.2703, 0.4055, 0.7477], ["Y", 0.9843, 0.5107, 0.9431], ["O", 0.296, 0.6257, 0.8196], ["O", 0.1984, 0.4439, 0.9488], ["O", 0.6904, 0.8915, 0.791], ["Y", 0.8899, 0.8276, 0.5325], ["O", 0.9719, 0.6606, 0.556], ["O", 0.7422, 0.2909, 0.896], ["O", 0.5712, 0.1625, 0.753], ["O", 0.9688, 0.7341, 0.7187], ["O", 0.2302, 0.7164, 0.4831], ["Y", 0.1102, 0.7292, 0.8073], ["Y", 0.7915, 0.1716, 0.5756], ["Y", 0.4049, 0.6524, 0.6339], ["O", 0.4655, 0.9343, 0.7296], ["O", 0.522, 0.4191, 0.7592], ["O", 0.995, 0.4908, 0.6255], ["O", 0.266, 0.5325, 0.6598], ["O", 0.3483, 0.262, 0.6135], ["Y", 0.967, 0.8742, 0.9029], ["Al", 0.873, 0.9171, 0.6601], ["O", 0.8948, 0.0453, 0.8062], ["Y", 0.6533, 0.9057, 0.6011], ["O", 0.9856, 0.2349, 0.8781]]}, "structure_after_r2scan": {"lattice_angstrom": [[10.99, 0.0, 0.0], [0.0, 10.99, 0.0], [0.0, 0.0, 31.591]], "sites_fractional": [["Si", 0.018, 0.0246, 0.437], ["Si", 0.234, 0.2184, 0.437], ["Si", 0.9806, 0.4852, 0.4365], ["Si", 0.2746, 0.7633, 0.4396], ["Si", 0.4696, 0.9762, 0.4309], ["Si", 0.7824, 0.273, 0.4383], ["Si", 0.5282, 0.5233, 0.4406], ["Si", 0.7328, 0.7274, 0.4301], ["Ge", 0.1257, 0.3706, 0.3963], ["Si", 0.3693, 0.1219, 0.3897], ["Ge", 0.121, 0.8668, 0.3974], ["Si", 0.3817, 0.6249, 0.396], ["Ge", 0.624, 0.3705, 0.3972], ["Si", 0.8838, 0.1341, 0.3919], ["Ge", 0.6204, 0.8715, 0.3898], ["Si", 0.8775, 0.6216, 0.3906], ["Si", 0.0046, 0.2536, 0.3472], ["Ge", 0.2434, 0.9936, 0.3478], ["Si", 0.9999, 0.7495, 0.3487], ["Ge", 0.253, 0.5008, 0.3505], ["Si", 0.4999, 0.249, 0.3494], ["Ge", 0.7536, 0.0044, 0.3485], ["Si", 0.4949, 0.7448, 0.3471], ["Ge", 0.7473, 0.4959, 0.3481], ["Si", 0.1236, 0.1264, 0.3044], ["Si", 0.3764, 0.3736, 0.3044], ["Si", 0.1236, 0.6264, 0.3044], ["Si", 0.3764, 0.8736, 0.3044], ["Si", 0.6236, 0.1264, 0.3044], ["Si", 0.8764, 0.3736, 0.3044], ["Si", 0.6236, 0.6264, 0.3044], ["Si", 0.8764, 0.8736, 0.3044], ["Si", 0.9986, 0.0014, 0.2619], ["Si", 0.2514, 0.2486, 0.2619], ["Si", 0.9986, 0.5014, 0.2619], ["Si", 0.2514, 0.7486, 0.2619], ["Si", 0.4986, 0.0014, 0.2619], ["Si", 0.7514, 0.2486, 0.2619], ["Si", 0.4986, 0.5014, 0.2619], ["Si", 0.7514, 0.7486, 0.2619], ["Ge", 0.1236, 0.3736, 0.2184], ["Si", 0.3764, 0.1264, 0.2184], ["Ge", 0.1236, 0.8736, 0.2184], ["Si", 0.3764, 0.6264, 0.2184], ["Ge", 0.6236, 0.3736, 0.2184], ["Si", 0.8764, 0.1264, 0.2184], ["Ge", 0.6236, 0.8736, 0.2184], ["Si", 0.8764, 0.6264, 0.2184], ["Si", 0.9986, 0.2486, 0.1739], ["Ge", 0.2514, 0.0014, 0.1739], ["Si", 0.9986, 0.7486, 0.1739], ["Ge", 0.2514, 0.5014, 0.1739], ["Si", 0.4986, 0.2486, 0.1739], ["Ge", 0.7514, 0.0014, 0.1739], ["Si", 0.4986, 0.7486, 0.1739], ["Ge", 0.7514, 0.5014, 0.1739], ["Si", 0.1236, 0.1264, 0.1305], ["Si", 0.3764, 0.3736, 0.1305], ["Si", 0.1236, 0.6264, 0.1305], ["Si", 0.3764, 0.8736, 0.1305], ["Si", 0.6236, 0.1264, 0.1305], ["Si", 0.8764, 0.3736, 0.1305], ["Si", 0.6236, 0.6264, 0.1305], ["Si", 0.8764, 0.8736, 0.1305], ["Si", 0.0018, 0.997, 0.0876], ["Si", 0.2513, 0.2516, 0.087], ["Si", 0.9919, 0.5099, 0.0883], ["Si", 0.2519, 0.75, 0.0876], ["Si", 0.5005, 0.0022, 0.0842], ["Si", 0.75, 0.2497, 0.0889], ["Si", 0.4975, 0.4975, 0.0869], ["Si", 0.7501, 0.7559, 0.087], ["Ge", 0.1168, 0.3819, 0.0467], ["Si", 0.3788, 0.1341, 0.0409], ["Ge", 0.1198, 0.8649, 0.0429], ["Si", 0.3777, 0.6275, 0.0431], ["Ge", 0.6227, 0.367, 0.0439], ["Si", 0.875, 0.1265, 0.0467], ["Ge", 0.6289, 0.8736, 0.0374], ["Si", 0.8867, 0.6511, 0.0434], ["Si", 0.0128, 0.2341, 0.0059], ["Ge", 0.2328, 0.0169, 0.0003], ["Si", 0.0081, 0.7527, 0.9865], ["Ge", 0.2258, 0.5203, 0.9998], ["Si", 0.5203, 0.2325, 0.995], ["Ge", 0.7462, 0.034, 0.9931], ["Si", 0.521, 0.72, 0.9981], ["Ge", 0.743, 0.523, 0.0097], ["O", 0.4271, 0.5393, 0.9102], ["Al", 0.3535, 0.1915, 0.8413], ["Y", 0.0845, 0.0468, 0.5396], ["O", 0.5175, 0.0583, 0.6198], ["O", 0.7942, 0.4679, 0.9598], ["O", 0.453, 0.8101, 0.6373], ["O", 0.5301, 0.0345, 0.4739], ["Y", 0.2794, 0.9009, 0.8852], ["O", 0.7648, 0.435, 0.5667], ["O", 0.517, 0.6677, 0.7889], ["O", 0.9617, 0.961, 0.6868], ["O", 0.7893, 0.8708, 0.8675], ["O", 0.6653, 0.1036, 0.8373], ["O", 0.1766, 0.7127, 0.6142], ["O", 0.1079, 0.9852, 0.6135], ["O", 0.0358, 0.2094, 0.6562], ["Y", 0.6165, 0.4518, 0.924], ["Y", 0.374, 0.5436, 0.7518], ["O", 0.8747, 0.7058, 0.7974], ["Al", 0.7605, 0.9801, 0.828], ["O", 0.4976, 0.4815, 0.4879], ["Y", 0.8812, 0.3311, 0.6722], ["Y", 0.0879, 0.5992, 0.6752], ["O", 0.1216, 0.7694, 0.8709], ["O", 0.704, 0.2626, 0.6367], ["O", 0.319, 0.8486, 0.8027], ["O", 0.7857, 0.8026, 0.4704], ["Al", 0.0729, 0.0562, 0.6644], ["O", 0.4896, 0.2777, 0.8457], ["Y", 0.8706, 0.5481, 0.7501], ["O", 0.4089, 0.0535, 0.8654], ["O", 0.6842, 0.699, 0.5637], ["O", 0.2236, 0.0392, 0.6871], ["O", 0.4956, 0.4887, 0.6037], ["Y", 0.0781, 0.0735, 0.8077], ["Y", 0.3695, 0.2265, 0.7343], ["O", 0.0472, 0.8448, 0.5484], ["O", 0.7326, 0.2732, 0.7219], ["Y", 0.8942, 0.871, 0.7494], ["O", 0.2839, 0.0292, 0.5486], ["O", 0.5693, 0.229, 0.5518], ["O", 0.7629, 0.0105, 0.6273], ["Y", 0.2532, 0.8755, 0.7327], ["O", 0.608, 0.119, 0.9785], ["O", 0.0504, 0.4801, 0.8815], ["O", 0.1233, 0.1449, 0.9894], ["Y", 0.6017, 0.416, 0.6932], ["O", 0.8786, 0.3816, 0.4549], ["O", 0.7319, 0.9206, 0.7067], ["Y", 0.4907, 0.9807, 0.7935], ["O", 0.7811, 0.428, 0.8029], ["O", 0.0184, 0.8901, 0.9657], ["O", 0.0437, 0.2628, 0.7885], ["O", 0.089, 0.8898, 0.7737], ["Y", 0.6991, 0.7137, 0.8307], ["O", 0.6388, 0.6249, 0.4486], ["Al", 0.3951, 0.7168, 0.82], ["O", 0.3045, 0.2549, 0.4794], ["O", 0.9601, 0.2787, 0.9589], ["Y", 0.6403, 0.279, 0.7907], ["O", 0.4407, 0.7757, 0.8687], ["Y", 0.4904, 0.2796, 0.6114], ["Y", 0.1485, 0.3457, 0.6156], ["Y", 0.1335, 0.1685, 0.9162], ["O", 0.2631, 0.0091, 0.9448], ["O", 0.7478, 0.2027, 0.4814], ["O", 0.4891, 0.5925, 0.6943], ["Y", 0.8166, 0.603, 0.6168], ["O", 0.0271, 0.5371, 0.481], ["O", 0.7715, 0.5136, 0.6847], ["Y", 0.5716, 0.1534, 0.8954], ["O", 0.4851, 0.2523, 0.6794], ["O", 0.9271, 0.7882, 0.6243], ["O", 0.1289, 0.1171, 0.4538], ["O", 0.7088, 0.7707, 0.647], ["Y", 0.5696, 0.7833, 0.6992], ["O", 0.6104, 0.6039, 0.9845], ["Y", 0.3238, 0.0211, 0.6197], ["Y", 0.7349, 0.0071, 0.477], ["Y", 0.4181, 0.1469, 0.5187], ["O", 0.9513, 0.9936, 0.4821], ["O", 0.2436, 0.2708, 0.8713], ["O", 0.8097, 0.0632, 0.9407], ["Y", 0.6021, 0.5184, 0.5456], ["O", 0.3711, 0.8765, 0.4477], ["O", 0.1158, 0.6395, 0.983], ["Al", 0.0698, 0.8293, 0.6039], ["O", 0.1159, 0.0162, 0.8729], ["Al", 0.0983, 0.3873, 0.7592], ["O", 0.0424, 0.5078, 0.7919], ["O", 0.4913, 0.2956, 0.9495], ["Al", 0.4992, 0.6808, 0.9075], ["O", 0.4714, 0.7699, 0.9531], ["O", 0.0084, 0.4311, 0.7158], ["O", 0.7334, 0.9675, 0.5426], ["Y", 0.6447, 0.1135, 0.6862], ["O", 0.9545, 0.2051, 0.5566], ["O", 0.9305, 0.6962, 0.9441], ["Y", 0.2604, 0.4709, 0.8823], ["O", 0.2397, 0.6805, 0.7204], ["O", 0.1276, 0.4435, 0.5566], ["Al", 0.8513, 0.2101, 0.921], ["Y", 0.9399, 0.4099, 0.5351], ["O", 0.2981, 0.1292, 0.793], ["O", 0.6421, 0.6265, 0.8901], ["Y", 0.1274, 0.6319, 0.5352], ["Y", 0.9454, 0.371, 0.8367], ["O", 0.252, 0.3835, 0.7484], ["Y", 0.9924, 0.5059, 0.9441], ["O", 0.2875, 0.5963, 0.8199], ["O", 0.2022, 0.4444, 0.95], ["O", 0.6669, 0.8845, 0.7957], ["Y", 0.8522, 0.7881, 0.5352], ["O", 0.9326, 0.6177, 0.5538], ["O", 0.7234, 0.2895, 0.9029], ["O", 0.5408, 0.1332, 0.7544], ["O", 0.9581, 0.6981, 0.7165], ["O", 0.235, 0.7091, 0.4842], ["Y", 0.0994, 0.6997, 0.8077], ["Y", 0.7562, 0.1649, 0.5764], ["Y", 0.3732, 0.6196, 0.6369], ["O", 0.4475, 0.9095, 0.7291], ["O", 0.504, 0.3872, 0.7534], ["O", 0.9735, 0.4722, 0.6313], ["O", 0.2407, 0.481, 0.653], ["O", 0.3047, 0.2186, 0.6049], ["Y", 0.9627, 0.8597, 0.9009], ["Al", 0.8298, 0.8913, 0.6581], ["O", 0.8905, 0.0181, 0.7997], ["Y", 0.6161, 0.8808, 0.599], ["O", 0.9592, 0.2077, 0.8802]]}, "definitions": "The barrier for holes is the channel's valence edge less the insulator's, and that for electrons is the insulator's conduction edge less the channel's. By our own rule, the glass's valence edge passes over one filled level for every 20 anions, which in oxides usually puts it 0.2 to 0.7 eV under the highest, and with nitrogen can put it further. Its conduction edge passes over up to as many empty levels that are spread over fewer than ten atoms.", "run_times": ["r²SCAN and HSE06 on the channel's crystal in our DFT code (8 atoms): 120 s on 16 vCPUs (Intel Xeon).", "melt, quench and vibrations of the glass with PET-MAD, 6 runs (100 atoms): 1,628 to 1,835 s each on 4 vCPUs (AMD EPYC, Intel Xeon).", "r²SCAN relaxation of the glass in our DFT code, 6 runs (100 atoms): 88 to 340 s each on 16 vCPUs (AMD EPYC, Intel Xeon).", "levels of the glass in our DFT code, once with HSE06 and twice with dielectric-dependent PBE0, 6 runs (100 atoms): 212 to 380 s each on 16 vCPUs (AMD EPYC, Intel Xeon).", "melt and quench of the insulator on the channel with PET-MAD, 10 runs (219 atoms): 680 to 1,261 s each on 16 vCPUs (AMD EPYC, Intel Xeon).", "r²SCAN relaxation of the stack in our DFT code, 10 runs (219 atoms): 130 to 404 s each on 16 vCPUs (AMD EPYC, Intel Xeon)."]}